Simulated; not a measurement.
{"formula": "Zr3Co8Ni", "space_group": "R3m", "property": "magnetocrystalline anisotropy and orbital moments", "method": {"name": "r²SCAN with spin–orbit coupling, in the projected form, by second variation, summed by tetrahedra, without the spins' canting", "program": "dft", "known_error": "On 20 ferromagnetic metals in our tests, given their measured structures and orders, it had the measured easy direction for 16 and the anisotropy constant within a factor of two for 10, but another order can reverse its sign. r²SCAN has no unique form for spins that can tilt. On 60 random magnets with small cells, in the DFT code but with smearing, older PAW data and coarser k-meshes, the spin–orbit part in its multicollinear form, which we trust less, differed from the projected form's by a median of 21%, and had the other sign for 6."}, "notes": ["The anisotropy field is 2K/M, the magnetic hardness is √(K/μ₀M²), and the bound on the energy product is for a coercivity as large as that field.", "The anisotropy is for 0 K, and includes the dipolar energy. We haven't tested the orbital moments against measurements.", "An element's sites are numbered as they come in the structure.", "The remaining notes are on the crystal's structure and ground state.", "r²SCAN puts the magnetic metals Cr, Fe and Co too low in energy beside many of their compounds, so one that has been made can seem unstable, most of all where that element is among its competing phases.", "r²SCAN can give a metal moments that are too large, or that the real one lacks, and can choose the wrong order."], "structure": {"cell": {"a": 4.84, "c": 23.574}, "sites": [["Zr", "3a", 0, 0, 0], ["Zr", "3a", 0, 0, 0.1304], ["Zr", "3a", 0, 0, 0.5176], ["Co", "3a", 0, 0, 0.3197], ["Co", "3a", 0, 0, 0.8185], ["Co", "9b", 0.1673, 0.8327, 0.4011], ["Co", "9b", 0.1692, 0.8308, 0.9036], ["Ni", "3a", 0, 0, 0.6362]], "relaxed_in": "r²SCAN", "starting_structure": "a calculated one from the Alexandria database"}, "values": {"anisotropy_constant_MJ_per_m3": 0.15, "anisotropy_energy_meV_per_magnetic_atom": 0.018, "easy_axis": "c", "direction_is_clear_of_the_k_point_error": true, "anisotropy_field_T": 0.48, "magnetic_hardness_parameter": 0.57, "bound_on_the_energy_product_kJ_per_m3": 113, "spin_magnetisation_T": 0.75, "orbital_moments_μB": {"spins along c": {"Zr1": -0.018, "Zr2": -0.02, "Zr3": -0.03, "Co1": 0.086, "Co2": 0.113, "Co3": 0.068, "Co4": 0.077, "Ni": 0.028}, "spins along a": {"Zr1": -0.017, "Zr2": -0.021, "Zr3": -0.027, "Co1": 0.069, "Co2": 0.085, "Co3": 0.077, "Co4": 0.079, "Ni": 0.034}}}, "ground_state": {"method": "r²SCAN", "program": "dft", "energy_above_hull_meV_per_atom": 67, "magnetic_order": "ferromagnetic"}, "notes_on_the_results": {"notes": ["Spin–orbit coupling is added to the collinear state by second variation. In r²SCAN the spin moments within atomic spheres are Zr1 −0.31, Zr2 −0.37, Zr3 −0.37, Co1 1.77, Co2 1.59, Co3 1.57, Co4 1.53, Ni 0.48 μB. The magnetic atoms are taken to be those of Co1, Co2, Co3 and Co4.", "The easy axis is c. Spins at right angles to it, along a, cost 0.0181 meV per magnetic atom more, so K = 0.146 MJ/m³, to within about 0.053 from the k-points and how they are summed.", "In meV per magnetic atom, the energy along a less that along c is made of +0.0155 from spin–orbit coupling in second variation with smearing, +0.0013 from removing the smearing and +0.0013 from the dipolar fields between the atoms (without a sample's shape). Half the change in each element's spin–orbit energy is Zr +0.0111, Co +0.0283, Ni −0.0238. That splits what two elements cause together equally between them, and would add up to the first part if second order were exact.", "Orbital moments are means over a site's atoms, projected on orthogonalised (Löwdin) atomic orbitals, in second variation, and positive where parallel to the atom's spin.", "The dipolar part is summed over the spin density of the run without spin–orbit coupling. It leaves out each atom's field on itself, taking an atom to be all the points that lie nearest to it.", "In its projected form, r²SCAN sees the spin density only along the direction that is being tested, so a tilt of the spins away from that direction has no exchange field. Symmetry lets the spins cant when they lie along some of these directions. The projected form leaves out the energy of that canting, which can exceed the whole anisotropy, and reverse its sign.", "The finest k-mesh has 2,048 points. The directions' energies are summed on it by tetrahedra, which have no smearing but converge more slowly with the k-mesh. The density, the spin and orbital moments and the elements' shares have a Gaussian smearing of 0.1 eV. The PAW data and the cutoff, of 561 eV, are the defaults of the DFT code."]}, "run_times": {"this_property": ["r²SCAN single point (12 atoms, 256 k-points, spin-polarised): 76 s on 4 vCPUs (Intel Xeon).", "NumPy and SciPy, dipolar sum over the spin density: 8 s on 4 vCPUs (Intel Xeon).", "r²SCAN single point with force-theorem magnetic anisotropy, continued from the converged state (12 atoms, 256 k-points, 2,048-point k-mesh for the non-self-consistent bands, spin-polarised): 9.6 min on 4 vCPUs (Intel Xeon).", "Together these used 44 vCPU-minutes."]}}